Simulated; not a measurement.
{"formula": "Pu3ICl7", "space_group": "P3m1", "property": "relaxed structure and formation energy", "method": {"name": "r²SCAN+rVV10", "program": "dft", "known_error": "On compounds of Pa to Cm in our tests, with or without rVV10, it missed over 50 measured formation enthalpies by 0.07 to 0.08 eV per atom and 147 volumes by 2.2% on average. Its competing phases and elements may have used any of our builds. Put on one zero, their energies agreed within 0.13 meV per atom in nine of ten, but about one magnetic run in fifty ended in another state."}, "notes": ["A learned potential took the relaxation's first steps, and DFT finished it. No distortion of lower symmetry was looked for, except any that an order of spins or orbitals brings, so the crystal may be unstable against one.", "The values with spin–orbit coupling rest on a further run, with no atom moved and the spins started along c. All the others leave it out. With Pa to Cm we haven't tested the coupling's effect on the formation energy against measurement, and it can differ much between functionals and between programs.", "The hull is built from a list of measured and predicted phases of these elements, in the same method. Most of those were relaxed by a learned potential and then loosely by DFT, which in a few left the potential's cell as it was.", "In our tests the cohesive energies of Th to Cm missed by up to 1 eV per atom.", "The density takes Pu's mass number as 244.", "The states at the Fermi level are averaged over about 0.1 eV.", "A label such as Cl1 counts that element's sites, in the structure's order.", "The formation energy is relative to distorted δ-Pu (not its usual form, antiferromagnetic in r²SCAN+rVV10, unlike the real metal), solid I₂ and Cl₂ molecules.", "Our list of phases has no other structure of this formula, so none was compared.", "A partly filled 5f shell has several states in r²SCAN, and a calculation can end in one that is up to 0.1 eV per atom above the lowest, with another gap and another ranking of the magnetic orders. In our tests, r²SCAN's volumes for metals with moments on plutonium ran from 6% too small to 10% too large. In our tests, r²SCAN put plutonium's dihalides, Pu₂Cl₅ and Pu₂Br₅ 50 to 150 meV per atom below mixtures of the metal and the trihalide. That is doubtful, since a study of the phase diagram of Pu and PuCl₃ found no lower chloride (Los Alamos report LADC-5728).", "The moments on plutonium are the spins alone, without the orbital moment, which opposes the spin and is usually as large or larger. The real moments on plutonium, and their order, may be quite different, and in many such metals they vanish. With five 5f electrons plutonium's real moment is about 1 μB at most, and with six it is zero, so a larger spin here doesn't mean a larger real moment.", "Plutonium has no stable isotope, so this crystal is radioactive.", "Without a U, r²SCAN+rVV10 can turn an insulating oxide or halide with moments into a metal.", "r²SCAN+rVV10 can give a metal moments that are too large, or that the real one lacks, and can choose the wrong order."], "caution": "Some of these results are doubtful; see the notes after them.", "values": {"formation_energy_eV_per_atom": -2.248, "energy_above_hull_meV_per_atom": 127, "cohesive_energy_eV_per_atom": 4.23, "band_gap_eV": 0.0, "states_at_fermi_level_per_eV_per_atom": 0.72, "unenhanced_sommerfeld_coefficient_mJ_per_K2_per_mol_of_atoms": 1.7, "density_g_per_cm3": 4.74, "volume_Å3_per_atom": 35.29, "magnetic_order": "ferromagnetic", "kind_of_order_is_decided_in_this_method": false, "net_moment_μB_per_formula_unit": 16.0, "formation_energy_with_spin_orbit_eV_per_atom": -2.2, "band_gap_with_spin_orbit_eV": 0.0, "states_at_fermi_level_with_spin_orbit_per_eV_per_atom": 0.71, "dimensions_of_bonding": 2, "is_polar": true, "nearest_neighbours_Å": {"Pu–Cl": 2.74, "Pu–I": 3.17}, "neighbours": {"Pu": "5 Cl (2 at 2.74, 2 at 2.75 and 1 at 2.84 Å) and 1 I at 3.17 Å [PuCl₅I octahedron, angles 83 to 99°]", "I": "3 Pu at 3.17 Å", "Cl1": "3 Pu at 2.84 Å", "Cl2": "2 Pu at 2.74 Å (99° apart)", "Cl3": "2 Pu at 2.75 Å (104° apart)"}, "lowest_mixture_of_other_formulas": [{"formula": "Pu2Cl5", "space_group": "C2/c", "share_of_atoms": 0.636, "formation_energy_eV_per_atom": -2.505, "structure_is_from": "OQMD"}, {"formula": "PuCl3", "space_group": "P6_3/m", "share_of_atoms": 0.242, "formation_energy_eV_per_atom": -2.514, "structure_is_from": "the Materials Project"}, {"formula": "PuI3", "space_group": "Cmcm", "share_of_atoms": 0.121, "formation_energy_eV_per_atom": -1.414, "structure_is_from": "the Materials Project"}], "energy_above_that_mixture_meV_per_atom": 127}, "structure": {"cell": {"a": 8.501, "c": 6.203}, "sites": [["Pu", "3d", 0.1697, 0.8303, 0], ["I", "1a", 0, 0, 0.3151], ["Cl", "1b", "1/3", "2/3", 0.7573], ["Cl", "3d", 0.4837, 0.5163, 0.2364], ["Cl", "3d", 0.8423, 0.1577, 0.7886]], "relaxed_in": "r²SCAN+rVV10", "before_relaxation": {"source": "a calculated one from the Alexandria database", "space_group": "P3m1", "cell": {"a": 8.52, "c": 6.99}, "sites": [["Pu", "3d", 0.1691, 0.8309, 0], ["I", "1a", 0, 0, 0.2864], ["Cl", "1b", "1/3", "2/3", 0.7851], ["Cl", "3d", 0.4853, 0.5147, 0.2016], ["Cl", "3d", 0.8491, 0.1509, 0.8053]]}}, "notes_on_the_results": {"notes": ["Through its 1 I and 5 Cl, Pu shares edges with 4 Pu.", "The strongest bonds, judged by their lengths, form layers, and the shortest contact between those is I–Cl at 3.74 Å.", "The magnetic order is undecided, since an order that lay near or below parallel spins in rougher runs has no final run on this structure.", "A distortion to a lower symmetry strains the crystal by up to 2.0% and shifts atoms by up to 0.05 Å, which is averaged out in the structure that is given.", "Any gap is under 0.05 eV. Its Fermi level lies about 0.1 eV above a gap of about 0.5 eV, with 1 electron between them for every 11 atoms. DFT can miss strong correlation in the 5f bands of plutonium, so the real states at the Fermi level may be quite different."]}, "run_times": {"relaxation_and_ground_state": ["The learned potential PET-OMat, first guess at the structure, which DFT may not use (11 atoms): 9 s on 4 vCPUs (Intel Xeon).", "r²SCAN+rVV10 single point, 5 runs (11 atoms, spin-polarised): from 89 s (60 k-points, light settings) to 1.8 min (72 k-points, light settings) on 4 vCPUs, summing to 8.4 min.", "r²SCAN+rVV10 single point, 15 runs (spin-polarised): from 39 s (22 atoms, 36 k-points, light settings) to 10 min (11 atoms, 240 k-points) on 16 vCPUs, summing to 36 min.", "r²SCAN+rVV10 single point (22 atoms, 126 k-points, spin-polarised): 2.6 h on 32 vCPUs (Intel Xeon).", "r²SCAN+rVV10 relaxation, 6 runs (spin-polarised): from 67 s (11 atoms, 150 k-points, 2 steps) to 77 min (22 atoms, 126 k-points, 8 steps) on 16 vCPUs, summing to 2.9 h.", "r²SCAN+rVV10 relaxation, with its SCF unconverged (22 atoms, 60 k-points, spin-polarised): 14 min on 16 vCPUs (Intel Xeon).", "r²SCAN+rVV10 relaxation, unfinished (22 atoms, 60 k-points, spin-polarised): 5.0 h on 32 vCPUs (Intel Xeon).", "r²SCAN+rVV10 single point, with its SCF unconverged (22 atoms, 126 k-points, spin-polarised): 38 min on 16 vCPUs (Intel Xeon).", "r²SCAN+rVV10 single point with band energies, 3 runs (11 atoms, 240 k-points, spin-polarised): from 11 min (bands at 179 k-points) to 19 min (bands at 45 k-points) on 16 vCPUs, summing to 43 min.", "r²SCAN+rVV10 single point with density of states (11 atoms, 50 k-points, 400-point k-mesh for the density of states, spin-polarised): 6.4 min on 16 vCPUs (Intel Xeon).", "r²SCAN+rVV10+SOC single point with density of states (11 atoms, 50 k-points, 400-point k-mesh for the density of states): 19 min on 16 vCPUs (AMD EPYC).", "Together these used 333 vCPU-hours."]}}